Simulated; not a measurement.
{"formula": "CdSe", "space_group": "P6_3mc", "property": "Seebeck coefficient against doping and temperature", "of": {"carriers": "electrons"}, "method": {"name": "Boltzmann equation at a constant relaxation time, on r²SCAN's bands with spin–orbit coupling and without rVV10", "program": "The DFT code and BoltzTraP2 26.3.1", "known_error": "In our tests on 18 doped crystals with gaps under 1 eV in r²SCAN, it missed 76 measured coefficients by 24 μV/K in the median, and nine in ten by under 100. Our checks add no k-points between the lines that a note describes, so a value can occasionally be off by several times what they show, above all where many bands cross near an edge, as in a supercell."}, "notes": ["Each mass is that of one parabolic band with as many electrons and the same conductivity or Seebeck coefficient.", "The values without an axis are for grains of all orientations side by side.", "While one sign of carrier conducts, the coefficient depends on how the relaxation time changes with energy, and not on its length. The second set of values has scattering in proportion to the density of states, which in doped crystals missed measurements by more, nearly always falling short, and sometimes had the wrong sign.", "The highest power factor is sought among the dopings of 10¹⁷ to 10²¹ per cm³ that give the coefficient the carriers' own sign, and leave the Fermi level within 0.5 eV of the gap.", "Doping only moves the Fermi level in the static crystal's bands, which is crude at 10²¹ per cm³. Phonon drag and polarons are left out, and whether the crystal can be so doped or so heated isn't calculated.", "The remaining notes are on the crystal's structure and ground state.", "A crystal with this formula and space group has been made, but this one began from another, predicted structure, and needn't have the same arrangement of atoms."], "caution": "The crystal's structure or ground state is in some doubt; see the notes after the results.", "values": {"net_doping_per_cm3": [1e+18, 1e+19, 1e+20, 1e+21], "seebeck_coefficient_microvolt_per_K": {"300 K": [-205, -68, null, null], "600 K": [-295, -126, null, null], "900 K": [-352, -173, null, null]}, "seebeck_coefficient_with_scattering_by_density_of_states_microvolt_per_K": {"300 K": [null, -34, null, null], "600 K": [-237, -75, null, null], "900 K": [-289, -111, null, null]}, "seebeck_coefficient_by_axis_microvolt_per_K": {"a": {"300 K": [-205, -68, null, null], "600 K": [-295, -126, null, null], "900 K": [-352, -173, null, null]}, "c": {"300 K": [null, null, null, null], "600 K": [-296, -126, null, null], "900 K": [-353, -173, null, null]}}, "conductivity_over_relaxation_time_1e18_per_ohm_m_s": {"300 K": [0.26, 2.2, null, null], "600 K": [0.23, 2.1, null, null], "900 K": [0.21, 2.0, null, null]}, "conductivity_over_relaxation_time_by_axis_1e18_per_ohm_m_s": {"a": {"300 K": [0.25, 2.2, null, null], "600 K": [0.23, 2.1, null, null], "900 K": [0.21, 1.9, null, null]}, "c": {"300 K": [0.26, 2.3, null, null], "600 K": [0.24, 2.2, null, null], "900 K": [0.22, 2.0, null, null]}}, "undoped_seebeck_coefficient_microvolt_per_K": {"600 K": -667, "900 K": -449}, "undoped_seebeck_coefficient_with_scattering_by_density_of_states_microvolt_per_K": {"600 K": -821, "900 K": -540}, "undoped_seebeck_coefficient_by_axis_microvolt_per_K": {"a": {"600 K": -664, "900 K": -444}, "c": {"600 K": -672, "900 K": -459}}, "undoped_conductivity_over_relaxation_time_1e18_per_ohm_m_s": {"600 K": 0.00027, "900 K": 0.012}, "undoped_conductivity_over_relaxation_time_by_axis_1e18_per_ohm_m_s": {"a": {"600 K": 0.00026, "900 K": 0.012}, "c": {"600 K": 0.00027, "900 K": 0.012}}, "undoped_carriers_of_each_sign_per_cm3": {"600 K": 1000000000000000.0, "900 K": 5e+16}, "fermi_level_above_the_conduction_band_bottom_eV": {"300 K": [0.02, 0.15, null, null], "600 K": [-0.04, 0.13, null, null], "900 K": [-0.12, 0.1, null, null]}, "conductivity_mass_in_electron_masses": {"300 K": [0.11, 0.13, null, null], "600 K": [0.12, 0.13, null, null], "900 K": [0.13, 0.14, null, null]}, "seebeck_mass_in_electron_masses": {"300 K": [0.1, 0.11, null, null], "600 K": [0.11, 0.11, null, null], "900 K": [0.11, 0.12, null, null]}, "highest_power_factor_over_relaxation_time_1e10_W_per_m_K2_s": {"300 K": 1.2, "600 K": 3.4, "900 K": 6.1}, "doping_at_that_power_factor_per_cm3": {"300 K": 3e+18, "600 K": 9e+18, "900 K": 2e+19}, "seebeck_coefficient_at_that_power_factor_microvolt_per_K": {"300 K": -132, "600 K": -136, "900 K": -131}, "gap_of_these_bands_eV": 0.99}, "structure": {"cell": {"a": 4.316, "c": 14.081}, "sites": [["Cd", "2a", 0, 0, 0], ["Cd", "2b", "1/3", "2/3", 0.2501], ["Se", "2a", 0, 0, 0.1877], ["Se", "2b", "1/3", "2/3", 0.4379]], "relaxed_in": "r²SCAN+rVV10", "starting_structure": "a calculated one from the Open Quantum Materials Database"}, "ground_state": {"method": "r²SCAN+rVV10", "program": "dft", "energy_above_hull_meV_per_atom": 0, "magnetic_order": "none"}, "notes_on_the_results": {"notes": ["The bands have a gap of 0.99 eV, against a gap of 1.11 eV without spin–orbit coupling.", "The sums count the calculated bands' states within 1.2 eV of the band edges, with BoltzTraP2's limit on the Fermi function's argument (fd._FD_XMAX) set to 60. For the second set, our script finds the mean squared velocity at each energy in bins of 0.005 meV, on up to eight randomly shifted k-meshes.", "BoltzTraP2 interpolated the bands from 134 k-points that symmetry leaves distinct, and misses further points near the edges by about 1 meV. The crystal's lattice planes lie up to 14.1 Å apart, so each k-point near a band edge was put on a line of 12 across the zone, at right angles to those planes. As a check, the sums were repeated with lines of half as many, and with a Fourier series that is smoother from one line to the next, each time with other random shifts. That changes the given tables of Seebeck coefficients and conductivities by 5% or less, with a coefficient's size taken as at least 86 μV/K and at most 500. Any that it changes by over 5%, or doesn't give, is null, as is an axis's coefficient wherever its conductivity is. So is any mass or power factor that rests on one, or itself changes by over 10%, or whose best doping isn't settled.", "The undoped values hang on the gap, and the coefficient above all on the assumption that electrons and holes have the same relaxation time. At 600 and 900 K they hold only for a perfect crystal, since a real one's defects can outnumber so few carriers. At 300 K so few carriers cross the gap that they aren't given.", "A Seebeck coefficient is also null where the Fermi level would lie over 0.5 eV beyond the gap, which wasn't calculated.", "The remaining notes are on the crystal's structure and ground state.", "At its size, the gap in r²SCAN+rVV10 is typically 20 to 40% too narrow, by our tests, and can be under half the real one."]}, "run_times": {"this_property": ["r²SCAN single point, 2 runs (8 atoms): 8 s (54 k-points) and 14 s (243 k-points) on 4 vCPUs (AMD EPYC).", "r²SCAN single point with band energies, 2 runs (8 atoms, 54 k-points): 9 s (bands at 3 k-points) and 13 s (bands at 46 k-points) on 4 vCPUs (AMD EPYC).", "r²SCAN+SOC single point with band energies, 3 runs (8 atoms, 54 k-points): from 12 s (bands at 16 k-points) to 19 s (bands at 33 k-points) on 16 vCPUs (AMD EPYC), summing to 47 s.", "r²SCAN+SOC single point with band energies, 2 runs (8 atoms, 54 k-points): 31 s (bands at 3 k-points) and 3.7 min (bands at 84 k-points) on 4 vCPUs.", "BoltzTraP2, band interpolation and Boltzmann transport, 3 runs (8 atoms, 22 bands): from 41 s (134 irreducible k-points) to 55 s (104 irreducible k-points) on 4 vCPUs (AMD EPYC), summing to 2.5 min.", "Together these used 42 vCPU-minutes."]}}